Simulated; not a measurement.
{"formula": "Cs2BaUSe4", "space_group": "P2/m", "property": "electric field gradients and quadrupole couplings", "method": {"name": "r²SCAN+rVV10", "program": "dft", "known_error": "In our tests on 74 crystals, none a known magnet or with a U, 83 quadrupole couplings lay typically 10% from the measured ones, but small ones can be far off, and in four salts with nearly degenerate d orbitals Fe's Mössbauer splittings were mostly 1.6 to 3 times too large."}, "notes": ["The gradients are for atoms at rest. Vzz is the tensor's principal value of largest size. A coupling is the size of eQVzz/h, for the isotope's tabulated quadrupole moment Q (Stone, IAEA, INDC(NDS)-0833, 2021). A site's number counts its element's sites in the structure's order.", "Spin–orbit coupling is left out, which can move the gradients at and beside U. In our tests it moved some heavy elements' by next to nothing, and Bi's in Bi₂Se₃ by over half.", "The gradients are those of the magnetic state, whose order, uneven filling of the orbitals or slight distortion can give a site a gradient or an asymmetry that the structure's symmetry forbids. Where it makes a site's atoms differ, the largest is given. An NQR line leaves out the hyperfine field of that order, which would split it.", "The remaining notes are on the crystal's structure and ground state.", "A partly filled 5f shell has several states in r²SCAN, and a calculation can end in one that is up to 0.1 eV per atom above the lowest, with another gap and another ranking of the magnetic orders.", "The ground state's moments on uranium are the spins alone, without the orbital moments that spin–orbit coupling brings. The real moments on uranium, and their order, may be quite different, or they may vanish.", "r²SCAN puts the filled 5f levels of uranium too high and the empty ones too low, so the real gap may be much wider than r²SCAN's.", "r²SCAN+rVV10 can choose the wrong magnetic order, or give one to a crystal that really has none."], "caution": "Some of these results are doubtful; see the notes after them.", "structure": {"cell": {"a": 7.911, "b": 4.467, "c": 8.66, "beta": 107.17}, "sites": [["Cs", "1a", 0, 0, 0], ["Cs", "1e", 0.5, 0.5, 0], ["Ba", "1f", 0, 0.5, 0.5], ["U", "1g", 0.5, 0, 0.5], ["Se", "2m", 0.2726, 0, 0.6945], ["Se", "2n", 0.2969, 0.5, 0.3114]], "relaxed_in": "r²SCAN+rVV10", "starting_structure": "a calculated one from the Alexandria database"}, "values": {"sites": {"Cs1": {"Vzz_1e21_V_per_m2": -8.67, "asymmetry": 0.28, "isotope": "133Cs", "quadrupole_coupling_size_MHz": 0.719, "highest_NQR_line_MHz": 0.153}, "Cs2": {"Vzz_1e21_V_per_m2": -13.4, "asymmetry": 0.31, "isotope": "133Cs", "quadrupole_coupling_size_MHz": 1.11, "highest_NQR_line_MHz": 0.235}, "Ba": {"Vzz_1e21_V_per_m2": -7.92, "asymmetry": 0.94, "Vzz_axis": "at 52° to its shortest bond (to Se)", "isotope": "137Ba", "quadrupole_coupling_size_MHz": 45.2, "highest_NQR_line_MHz": 25.7}, "U": {"Vzz_1e21_V_per_m2": null}, "Se1": {"Vzz_1e21_V_per_m2": 3.96, "asymmetry": 0.89}, "Se2": {"Vzz_1e21_V_per_m2": -5.35, "asymmetry": 0.16}}}, "ground_state": {"method": "r²SCAN+rVV10", "program": "dft", "energy_above_hull_meV_per_atom": 0, "magnetic_order": "ferromagnetic", "kind_of_order_is_decided_in_this_method": false}, "notes_on_the_results": {"notes": ["In 10²¹ V/m², Vzz comes out as −5.14 (asymmetry 0.87) at U. That isn't given as a value, since the f shell may be partly filled, and this calculation can't be relied on for which of its orbitals are filled.", "Where the asymmetry is near 1, Vzz's sign and axis say little.", "The remaining notes are on the crystal's structure and ground state.", "The magnetic order is undecided, since the lowest states are too close to rank with confidence."]}, "run_times": {"this_property": ["r²SCAN+rVV10 single point with electric field gradients (8 atoms, 140 k-points, spin-polarised): 2.9 min on 16 vCPUs (Intel Xeon)."]}}